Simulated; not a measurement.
{"formula": "LaSn3S6", "space_group": "P2_1/m", "property": "electric field gradients and quadrupole couplings", "method": {"name": "r²SCAN+rVV10", "program": "dft", "known_error": "In our tests on 74 crystals, 83 quadrupole couplings of various elements lay typically 10% from the measured ones, and within 25% four times in five, though small ones can be far off."}, "notes": ["The gradients are for atoms at rest. Vzz is the tensor's principal value of largest size. A coupling is the size of eQVzz/h, for the isotope's tabulated quadrupole moment Q (Stone, IAEA, INDC(NDS)-0833, 2021). A site's number counts its element's sites in the structure's order.", "Spin–orbit coupling is left out, which can move the gradients at and beside Sn. In our tests it moved some heavy elements' by next to nothing, and Bi's in Bi₂Se₃ by over half."], "caution": "Some of these results are doubtful; see the notes after them.", "structure": {"cell": {"a": 11.379, "b": 3.951, "c": 11.725, "beta": 114.98}, "sites": [["La", "2e", 0.1522, 0.25, 0.4169], ["Sn", "2e", 0.216, 0.25, 0.7701], ["Sn", "2e", 0.4737, 0.25, 0.3412], ["Sn", "2e", 0.8711, 0.25, 0.9883], ["S", "2e", 0.2397, 0.25, 0.1673], ["S", "2e", 0.4075, 0.25, 0.7073], ["S", "2e", 0.6491, 0.25, 0.5713], ["S", "2e", 0.6905, 0.25, 0.0732], ["S", "2e", 0.8801, 0.25, 0.4068], ["S", "2e", 0.9982, 0.25, 0.7707]], "relaxed_in": "r²SCAN+rVV10", "starting_structure": "a calculated one from the Alexandria database"}, "values": {"sites": {"La": {"Vzz_1e21_V_per_m2": 5.35, "asymmetry": 0.45, "Vzz_axis": "at 57° to its shortest bond (to S)", "isotope": "139La", "quadrupole_coupling_size_MHz": 26.6, "highest_NQR_line_MHz": 5.59}, "Sn1": {"Vzz_1e21_V_per_m2": -6.45, "asymmetry": 0.66}, "Sn2": {"Vzz_1e21_V_per_m2": -9.26, "asymmetry": 0.41}, "Sn3": {"Vzz_1e21_V_per_m2": -10.4, "asymmetry": 0.5}, "S1": {"Vzz_1e21_V_per_m2": 9.86, "asymmetry": 0.93, "isotope": "33S", "quadrupole_coupling_size_MHz": 16.5, "highest_NQR_line_MHz": 9.39}, "S2": {"Vzz_1e21_V_per_m2": -14.0, "asymmetry": 0.44, "isotope": "33S", "quadrupole_coupling_size_MHz": 23.6, "highest_NQR_line_MHz": 12.2}, "S3": {"Vzz_1e21_V_per_m2": 3.29, "asymmetry": 0.02, "isotope": "33S", "quadrupole_coupling_size_MHz": 5.52, "highest_NQR_line_MHz": 2.76}, "S4": {"Vzz_1e21_V_per_m2": 7.04, "asymmetry": 0.88, "isotope": "33S", "quadrupole_coupling_size_MHz": 11.8, "highest_NQR_line_MHz": 6.62}, "S5": {"Vzz_1e21_V_per_m2": -6.25, "asymmetry": 0.82, "isotope": "33S", "quadrupole_coupling_size_MHz": 10.5, "highest_NQR_line_MHz": 5.81}, "S6": {"Vzz_1e21_V_per_m2": 9.79, "asymmetry": 0.35, "isotope": "33S", "quadrupole_coupling_size_MHz": 16.4, "highest_NQR_line_MHz": 8.39}}}, "ground_state": {"method": "r²SCAN+rVV10", "program": "dft", "energy_above_hull_meV_per_atom": 89, "magnetic_order": "none"}, "notes_on_the_results": {"notes": ["At Sn1, Sn2, Sn3, S1, S2, S3, S4, S5 and S6, a coarser mesh of k-points may change the gradient by up to a quarter, or by 0.04 × 10²¹ V/m² where it is small.", "Where the asymmetry is near 1, Vzz's sign and axis say little."]}, "run_times": {"this_property": ["r²SCAN+rVV10 single point with electric field gradients, 2 runs (20 atoms): 22 s (192 k-points) and 45 s (390 k-points) on 16 vCPUs (AMD EPYC)."]}}